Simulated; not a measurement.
{"formula": "Cs2HgI4", "space_group": "P2_1/m", "property": "Pockels effect", "method": {"name": "the symmetry of the structure as r²SCAN+rVV10 relaxed it, within 0.03 Å", "program": "dft", "known_error": "It is exact for that structure, but the relaxation can lose a weak distortion, and can't find one that the starting structure's symmetry forbids."}, "notes": ["The values leave out spin–orbit coupling.", "The remaining notes are on the crystal's structure and ground state.", "A measured crystal that otherwise matches it is reported with a distortion to a lower symmetry, which the calculated one lacks.", "The gap of a halide in r²SCAN+rVV10 is typically 25 to 35% too narrow, by our tests.", "With spin–orbit coupling a gap in r²SCAN+rVV10 is usually too narrow, so it needn't be nearer the real one than the gap without."], "caution": "The crystal's structure or ground state is in some doubt; see the notes after the results.", "structure": {"cell": {"a": 7.736, "b": 8.291, "c": 10.994, "beta": 110.5}, "sites": [["Cs", "2e", 0.1578, 0.25, 0.4643], ["Cs", "2e", 0.7075, 0.25, 0.9084], ["Hg", "2e", 0.5906, 0.25, 0.2779], ["I", "2e", 0.2143, 0.25, 0.1364], ["I", "2e", 0.6907, 0.25, 0.5531], ["I", "4f", 0.235, 0.0169, 0.7863]], "relaxed_in": "r²SCAN+rVV10", "starting_structure": "a measured one from the Crystallography Open Database"}, "values": {"largest_r_pm_per_V": 0.0, "largest_n3r_pm_per_V": 0.0, "largest_n3r_over_the_permittivity_along_the_field_pm_per_V": 0.0}, "ground_state": {"method": "r²SCAN+rVV10", "program": "dft", "energy_above_hull_meV_per_atom": 0, "magnetic_order": "none"}, "notes_on_the_results": {"notes": ["It is zero, since the crystal has an inversion centre.", "The remaining notes are on the crystal's structure and ground state.", "Its volume ends 7% smaller than in the measured structure from which it began, which is beyond the usual error.", "The crystal's relaxation began in space group P2_1 with 14 atoms in the primitive cell, and ended within 0.03 Å of the higher symmetry of space group P2_1/m."]}}